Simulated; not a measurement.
{"title": "Selective deposition: a molecule's loss from a full layer of OctPO₃H₂ [octylphosphonic acid] on amorphous SiO₂ with 4.1 OH per nm², by H₂O [water]", "notation": "A star marks what is bound to the surface. Where an atom or a bond is called the face's, it may be the layer's.", "scope": "Only a few sorts of loss were searched, and “the by-product” is whatever leaves the layer. No other isomer of what leaves was searched.", "series": [{"series": "Selective deposition: a molecule's loss from a layer of OctPO₃H₂ [octylphosphonic acid] on each surface, by H₂O [water]", "what_changes": "the surface"}, {"series": "Selective deposition: a molecule's loss from a layer of each inhibitor on amorphous SiO₂ with 4.1 OH per nm², by H₂O [water]", "what_changes": "the inhibitor"}, {"series": "Selective deposition: a molecule's loss from a layer of OctPO₃H₂ [octylphosphonic acid] on amorphous SiO₂ with 4.1 OH per nm², by each co-reactant", "what_changes": "the co-reactant"}], "method": {"slab": "The slab was cut from a glass that the learned potential PET-MAD-S 1.6 quenched from the melt, and that r²SCAN+rVV10 relaxed to zero stress. Its lower part is held, and the cut bonds there are capped with H or OH. That potential chose which silanols to condense, and annealed the top, and r²SCAN+rVV10 then chose among several forms. It carries a layer of PC₈H₁₈O₃ from OctPO₃H₂, held by O–Si bonds, in place of some of the face's OH (OctPO₃H₂ + OH* → PC₈H₁₈O₃* + H₂O), with 6 in the cell, or 4.1 per nm². Learned potentials proposed that packing, and it's full by our own criterion. For each sort of loss up to three molecules were tried, from the half that the potential finds better held (or the nearest pairs, for a disulfide), and the easiest is given. A weaker one may go sooner, and the last ones later. For this record DFT relaxed all but the 34 held atoms of the slab's 269 (Si₂₉P₆C₄₈H₁₁₄O₇₂), in a periodic cell of 12.05 by 12.04 Å at 91° (1.45 nm²) that is 37.5 Å high.", "dft": "Plane-wave PAW DFT, with a cutoff of 540 eV (around which the plane waves fade out), the Γ point alone, Gaussian smearing of 0.01 eV and a dipole correction. Each gas is one molecule in a box, at the same cutoff. Structures were converged on r²SCAN+rVV10's own forces, to 0.03 eV/Å unless a doubt says otherwise, by our optimiser, in which a learned potential only chooses the next point. Each energy is then a single point with a search for lower electronic states, magnetic ones included. The values in HSE06-D3(BJ), optB88-vdW, rev-vdW-DF2 and ωB97M-V are such single points on r²SCAN+rVV10's structures, and not those methods' own minima or saddles.", "search_for_poses": "The bound state is the lowest unreacted one that the searches for reactions met, so only places near the reacting sites were tried.", "search_for_reactions": "The sorts of reaction were chosen by rule, from the molecule's groups and the face's sites. Each was searched with the potential PET-MAD (PET-MAD-S 1.6, learned from r²SCAN without spin), with D3(BJ) added, from many docked starts at a few sites of each kind, by climbing from half-made bonds and by driving them. DFT followed the likeliest paths of the likeliest sorts, going by their tops and by how firmly their products are held. A product is its own path's, and a lower one may lie at another site. A saddle has a negative curvature in DFT, and was followed down on both sides. No barrier was searched for between the gas, the bound state and a path's own start. A lower path, or another reaction altogether, may exist.", "warnings": "The optimiser's points go through the program's interface for dynamics, which can warn of a trajectory's energy whenever the search jumps to an unrelated structure. A real change of electronic state at a given structure shows against its single point, and is then listed as a doubt.", "states": "All of these are r²SCAN+rVV10's, unless a key names another method. An atom's number is its place in the cell, and a bonded neighbour is any atom within about 1.3 times the sum of the covalent radii, which at a saddle can be a mere contact. Energies count from the surface before the step, with any arriving gas far away. An imaginary wavenumber is from DFT's curvature along a direction that the optimiser's model gave, so its size is a lower limit. A slab's gap and edges are those of the whole thin slab at its k-points, surface states and underside included, so they aren't the material's own. Where a molecule has no bound empty level, its LUMO is a state of its box. The dipole is the whole cell's, and is positive where its positive end is on top. Lists of vibrations hold the other atoms still, and so can give a smaller imaginary one. Positions are those of the molecule and the atoms that hold it, with the vacuum along +z."}, "known_errors": ["This method's transition states missed our check against measurements: r²SCAN+rVV10 put 18 of 19, mostly of small molecules on silicon and metals, lower against the gas than experiments do, and was off by 0.38 eV on average (76% of their mean size, or 3.7 decades in a rate at 250 °C), and rev-vdW-DF2 by 0.30 eV (59%). A second check judged r²SCAN+rVV10's mean errors by pass marks that we fixed beforehand. Its measurements are mostly of small molecules, and its desorptions mostly of weakly bound ones, near 200 K. The 55 free-energy barriers to desorption from metals were 22% off, mostly too high, which passes, but is no better than guessing one value for all (rev-vdW-DF2 was 30% off, mostly too low, and misses). Without Au and Ag r²SCAN+rVV10's error is 32%, which would miss. The 31 on bare oxides and graphite were 18% off, which passes (rev-vdW-DF2 was 29% off, and misses). The 20 prefactors of desorption were 1.5 decades off, mostly too high, which only just passes, but is no better than guessing one value for all. The 16 free-energy barriers to a first reaction on metals were 26% off, mostly too low, which misses (rev-vdW-DF2 was 26% off, mostly too low, and misses). The 14 free-energy barriers to a layer's decomposition on metals were 51% off, mostly too high, which misses, and is no better than guessing one value for all (rev-vdW-DF2 was 50% off, and misses). The worst was four times too high, in a perfect layer that left its fragments no free site, and 3 more layers gave no value. The 10 chances that a precursor reacts at a collision were 4.2 decades off, too high in 8, which misses, and is no better than guessing one value for all (rev-vdW-DF2 was 4.0 decades off, too high in 8, and misses). About half of those references are our estimates from the dose that saturates a face, whereas the calculation is for its best site. The 12 chances that H₂ or CH₄ reacts at a collision with a metal were 1.6 decades off, too high in 12, which passes (rev-vdW-DF2 was 1.0 decades off, too high in 10, and passes). The 43 full layers' densities were 27% off, which misses. On metals the outcome was right for 42 of 43 molecules that react on heating, and 18 of 27 that leave whole, which misses. Another 5 of its slowest cases hadn't ended. No rate was checked for a precursor of Mo, Ru or Hf, on a native oxide, or for any precursor on a layer.", "Outside the rates, energies are electronic ones, extrapolated to no smearing, with no zero-point, thermal or entropy terms and no spin–orbit coupling. They hold for this slab and coverage, and the slab's size wasn't varied for this case.", "The layer is one small, perfect patch, and its neighbours' rearranging adds noise to every energy. A molecule beside a gap, a step or an earlier loss may go much sooner. One that has made further bonds to the face or to its neighbours, which this layer leaves out, may go much later.", "These are calculated steps on ideal slabs, and no forecast of whether or where a film grows, even where the methods agree. A rule that we built on such steps called 22 of 50 published cases of selective deposition rightly (44%), where always saying “no selectivity” gets 25.", "The SiO₂ slab isn't in its lowest form. The values here count from the slab as it was prepared, unless they say otherwise."], "doubts": ["This is one patch of 1.5 nm² of one glass, whose sites differ from each other and from other patches'. It has strained small rings, and hollows about 5 Å deep.", "Some of these results are doubtful; see the notes after them."], "binding": {"reference": "The binding counts from another form of the surface, 0.04 eV below the prepared one in r²SCAN+rVV10, which was met in this search, so that the surface's own rearrangement isn't taken for binding. “The surface alone” below is that form, whose levels and dipole can differ from the prepared one's.", "value": {"quantity": "adsorption energy, which is negative where it binds. With its sign turned it's the barrier to desorption, if none lies in the way of adsorption", "eV": {"r²SCAN+rVV10": -1.03, "HSE06-D3(BJ)": -0.92, "optB88-vdW": -0.99, "rev-vdW-DF2": -0.93, "ωB97M-V": -1.01}, "agreement": "The slab's 5 methods with dispersion agree on the sign, and span 0.11 eV, or 11% of r²SCAN+rVV10's value."}, "held_by": "1 bond between its O and the face's Si, 2 hydrogen bonds between its H and the face's O and 1 hydrogen bond between its H and the face's P", "shortest_distances_Å": {"its O to the face's Si": 1.86, "its H to the face's O": 1.57, "its H to the face's P": 2.37}, "its_most_stretched_bond": "O–H, by 6%", "states": {"the surface alone": {"bonded_neighbours_Å": {"Si72": "O60 1.67, O189 1.67, O220 1.71, O70 1.73, O249 1.77", "O190": "P188 1.50"}, "bader_charges_e": {"Si72": 3.39, "O190": -1.51}, "gap_eV": {"r²SCAN+rVV10": 5.65, "HSE06-D3(BJ)": 6.69}, "band_edges_from_the_vacuum_eV": {"r²SCAN+rVV10": {"highest_filled": -6.83, "lowest_empty": -1.17}, "HSE06-D3(BJ)": {"highest_filled": -7.59, "lowest_empty": -0.91}}, "dipole_e_Å": 0.09}, "the free molecule": {"bonded_neighbours_Å": {"O270": "H271 0.96, H272 0.96", "H271": "O270 0.96"}, "bader_charges_e": {"O270": -1.13, "H271": 0.57}, "homo_lumo_gap_eV": {"r²SCAN+rVV10": 7.22, "HSE06-D3(BJ)": 7.97}}, "the bound molecule": {"bonded_neighbours_Å": {"Si72": "O60 1.72, O70 1.72, O249 1.78, O220 1.79, O189 1.82, O270 1.86", "O190": "P188 1.52", "O270": "H272 0.98, H271 1.01, Si72 1.86", "H271": "O270 1.01"}, "bader_charges_e": {"Si72": 3.39, "O190": -1.52, "O270": -1.36, "H271": 0.66, "sum over the atoms from the gas": -0.05}, "gap_eV": {"r²SCAN+rVV10": 5.61, "HSE06-D3(BJ)": 6.64}, "dipole_e_Å": 0.04}}, "vibrations": {"method": "r²SCAN+rVV10, harmonic, with imaginary wavenumbers written as negative", "moving_atoms": "H2O3Si", "zero_point_energy_less_the_reactants_eV": 0.13, "wavenumbers_per_cm": [3400, 2826, 1631, 1189, 924, 879, 835, 682, 592, 552, 542, 532, 407, 399, 382, 358, 324, 269]}, "positions_Å": "O60 7.92 6.12 13.25; O70 9.61 6.97 14.89; Si72 8.05 6.26 14.96; P188 8.52 5.14 17.87; O189 8.19 6.16 16.77; O190 9.31 3.97 17.30; O220 7.32 7.87 15.19; O249 6.44 5.51 15.10; O270 8.84 4.58 14.87; H271 9.03 4.16 15.78; H272 8.29 4.00 14.30"}, "reactions": [{"sort": "the group's replacement by the co-reactant", "equation": "C₈H₁₈O₃P* + H₂O → OctPO₃H₂ + OH*", "reacting_bonds": {"where_the_path's_search_began": "at a Si atom bonded to five O, for the first molecule that was tried", "bonds_to_form": ["H271–O190", "O270–Si72"], "bonds_to_break": ["O270–H271", "O189–Si72"]}, "outcome": "One saddle was found on the path.", "doubts": ["Some of these results are doubtful; see the notes after them."], "reference": "Its energies count from another form of the surface, 0.04 eV below the prepared one in r²SCAN+rVV10.", "values": [{"quantity": "barrier, from the bound molecule to the highest saddle", "eV": {"r²SCAN+rVV10": 0.7, "HSE06-D3(BJ)": 0.69, "optB88-vdW": 0.63, "rev-vdW-DF2": 0.63, "ωB97M-V": 0.65}, "agreement": "The slab's 5 methods with dispersion span 0.07 eV, or 10% of r²SCAN+rVV10's value."}, {"quantity": "energy of the highest saddle, from the reactants apart", "eV": {"r²SCAN+rVV10": -0.34, "HSE06-D3(BJ)": -0.23, "optB88-vdW": -0.36, "rev-vdW-DF2": -0.3, "ωB97M-V": -0.36}, "agreement": "The slab's 5 methods with dispersion agree on the sign, and span 0.13 eV, or 38% of r²SCAN+rVV10's value."}, {"quantity": "reaction energy with all the products on the surface, from the reactants apart", "eV": {"r²SCAN+rVV10": -0.43, "HSE06-D3(BJ)": -0.36, "optB88-vdW": -0.52, "rev-vdW-DF2": -0.47, "ωB97M-V": -0.44}, "agreement": "The slab's 5 methods with dispersion agree on the sign, and span 0.16 eV, or 37% of r²SCAN+rVV10's value."}, {"quantity": "reaction energy with the by-product in the gas, from the reactants apart", "eV": {"r²SCAN+rVV10": 1.07, "HSE06-D3(BJ)": 1.04, "optB88-vdW": 1.18, "rev-vdW-DF2": 0.78, "ωB97M-V": 1.2}, "agreement": "The slab's 5 methods with dispersion agree on the sign, and span 0.42 eV, or 39% of r²SCAN+rVV10's value."}, {"quantity": "desorption energy of the by-product, which includes the surface's relaxation afterwards, with no barrier searched for", "eV": {"r²SCAN+rVV10": 1.49, "HSE06-D3(BJ)": 1.41, "optB88-vdW": 1.7, "rev-vdW-DF2": 1.25, "ωB97M-V": 1.64}, "agreement": "The slab's 5 methods with dispersion agree on the sign, and span 0.45 eV, or 30% of r²SCAN+rVV10's value."}], "states": [{"state": "the path's start", "is": "a minimum", "energy_eV": -0.66, "lengths_Å": {"H271–O190": 1.07, "O270–Si72": 1.76, "O270–H271": 1.4, "O189–Si72": 1.88}}, {"state": "the saddle", "is": "a saddle", "energy_eV": -0.34, "lengths_Å": {"H271–O190": 1.02, "O270–Si72": 1.7, "O270–H271": 1.58, "O189–Si72": 2.43}, "angles_deg": {"O270–H271–O190": 162, "H271–O270–Si72": 121, "O189–Si72–O270": 82}, "imaginary_wavenumber_per_cm": 66, "bonded_neighbours_Å": {"Si72": "O60 1.68, O270 1.70, O70 1.71, O249 1.77, O220 1.77", "O189": "P188 1.49", "O190": "H271 1.02, P188 1.57", "O270": "H272 0.96, Si72 1.70", "H271": "O190 1.02"}, "bader_charges_e": {"Si72": 3.37, "O189": -1.55, "O190": -1.47, "O270": -1.4, "H271": 0.66}, "gap_eV": {"r²SCAN+rVV10": 5.59, "HSE06-D3(BJ)": 6.64}, "dipole_e_Å": 0.14}, {"state": "the path's end", "is": "a minimum", "energy_eV": -0.43, "lengths_Å": {"H271–O190": 1.0, "O270–Si72": 1.66, "O270–H271": 1.67, "O189–Si72": 3.57}, "bonded_neighbours_Å": {"Si72": "O270 1.66, O60 1.67, O220 1.73, O70 1.74, O249 1.79", "O189": "P188 1.48", "O190": "H271 1.00, P188 1.59", "O270": "H272 0.97, Si72 1.66", "H271": "O190 1.00"}, "bader_charges_e": {"Si72": 3.37, "O189": -1.54, "O190": -1.47, "O270": -1.43, "H271": 0.66}, "gap_eV": {"r²SCAN+rVV10": 5.15, "HSE06-D3(BJ)": 6.21}, "dipole_e_Å": 0.01}, {"state": "the surface after the step", "is": "a minimum", "lengths_Å": {"O270–Si72": 1.63}, "bonded_neighbours_Å": {"Si72": "O270 1.63, O60 1.68, O70 1.75, O220 1.77, O249 1.79", "O270": "H272 0.97, Si72 1.63"}, "bader_charges_e": {"Si72": 3.36, "O270": -1.45}, "gap_eV": {"r²SCAN+rVV10": 5.49, "HSE06-D3(BJ)": 6.52}, "band_edges_from_the_vacuum_eV": {"r²SCAN+rVV10": {"highest_filled": -6.73, "lowest_empty": -1.24}, "HSE06-D3(BJ)": {"highest_filled": -7.48, "lowest_empty": -0.96}}, "dipole_e_Å": 0.06}, {"state": "the leaving gas", "is": "a molecule of PC₈H₁₉O₃", "lengths_Å": {"H271–O190": 0.96}, "bonded_neighbours_Å": {"O189": "P188 1.47", "O190": "H271 0.96, P188 1.60", "H271": "O190 0.96"}, "bader_charges_e": {"O189": -1.54, "O190": -1.4, "H271": 0.61}, "homo_lumo_gap_eV": {"r²SCAN+rVV10": 6.8, "HSE06-D3(BJ)": 7.32}}], "vibrations_at_its_top": {"method": "r²SCAN+rVV10, harmonic, with imaginary wavenumbers written as negative", "moving_atoms": "C8H21O7PSi", "zero_point_energy_less_the_reactants_eV": 0.09, "wavenumbers_per_cm": [3842, 3091, 3078, 3077, 3050, 3040, 3031, 3023, 3021, 3017, 3010, 3005, 3001, 2998, 2997, 2989, 2984, 2974, 2972, 2851, 2771, 1502, 1497, 1491, 1489, 1481, 1474, 1469, 1467, 1439, 1400, 1388, 1386, 1372, 1345, 1335, 1332, 1322, 1317, 1316, 1295, 1286, 1257, 1253, 1243, 1214, 1207, 1204, 1167, 1137, 1132, 1120, 1080, 1079, 1076, 1061, 1051, 1025, 1016, 1014, 1000, 994, 964, 942, 928, 921, 902, 877, 863, 848, 787, 786, 748, 740, 737, 733, 573, 560, 537, 522, 494, 466, 460, 455, 422, 413, 397, 366, 354, 349, 349, 329, 322, 316, 261, 252, 243, 223, 196, 191, 184, 174, 164, 152, 135, 119, 112, 107, 89, 79, 54, 41, 26, -47]}, "positions_Å": {"the saddle": "O60 7.92 6.09 13.22; O70 9.58 6.96 14.95; Si72 8.01 6.28 14.88; C180 13.26 3.58 27.21; C181 12.73 4.69 26.31; C182 11.94 4.15 25.12; C183 11.43 5.23 24.18; C184 10.63 4.66 23.01; C185 10.21 5.71 22.00; C186 9.43 5.12 20.83; C187 9.05 6.20 19.81; P188 8.27 5.56 18.34; O189 7.94 6.57 17.30; O190 9.28 4.49 17.80; O191 7.00 4.83 18.91; H192 13.91 2.90 26.65; H193 13.83 3.97 28.04; H194 12.44 2.98 27.61; H195 12.09 5.36 26.89; H196 13.56 5.30 25.94; H197 11.10 3.55 25.49; H198 12.58 3.45 24.56; H199 10.80 5.94 24.73; H200 12.28 5.80 23.79; H201 9.74 4.14 23.39; H202 11.24 3.89 22.51; H203 11.11 6.21 21.61; H204 9.62 6.48 22.49; H205 10.04 4.35 20.33; H206 8.53 4.62 21.19; H207 8.36 6.92 20.26; H208 9.94 6.75 19.49; H209 6.29 4.71 18.20; O220 7.36 7.90 15.16; O249 6.36 5.70 15.14; O270 8.62 4.75 15.34; H271 9.19 4.51 16.79; H272 7.89 4.14 15.30", "the surface after the step": "O60 7.93 6.08 13.20; O70 9.47 7.04 14.83; Si72 7.85 6.39 14.84; O220 7.29 7.93 15.53; O249 6.11 5.98 14.76; O270 8.22 5.24 15.94; H272 7.47 4.68 16.19"}, "notes_on_the_results": {"doubts": ["At the path's start O270–H271 parted already. No saddle was located for that, and one may lie higher."]}}], "rates": {"about": "Rates are by transition-state theory, from each named method's energies on r²SCAN+rVV10's structures, with a value for each temperature. The spread is the range of the methods' logarithms. rev-vdW-DF2 and optB88-vdW are close kin, so their agreement shows little. Gases are ideal, with their translation, rigid rotation, symmetry number and spin. Calculated vibrations are r²SCAN+rVV10's harmonic ones, of the whole molecule and of the surface's light atoms that it engages. A small imaginary one counts as real, and any under 50 cm⁻¹ is raised to that. Every site is taken to cover 0.2 nm², to match the calculated one, to ignore its neighbours and to trap each molecule that strikes it while it's empty. Desorption follows from that by detailed balance. “At once” marks a constant over kT/h, about 10¹³ s⁻¹, where this theory fails and no spread is given. A reaction's rate is how fast an unreacted site is converted for good, if that were its only reaction. A layer's group that leaves as a molecule counts as lost only once it's in the gas. The rate includes the wait for a molecule, so it can't exceed the collisions, and methods that all reach that limit may still differ on the barrier. Tunnelling, other conformers and a weakly bound molecule's free gliding are left out, so the spread isn't the whole error. These are single steps on an ideal face, and not rates of growth.", "celsius": [150, 250, 350, 450], "gas_pressure_Pa": 10, "log10_collisions_with_a_site_per_second": [4.8, 4.7, 4.7, 4.7], "the_whole_molecule": {"vibrations": "calculated", "entropy_of_adsorption_J_per_mol_K_at_250_C_and_1_bar": -170, "desorption": {"log10_prefactor_per_second_at_250_C": 17.4, "arrhenius_activation_energy_eV_at_250_C": {"r²SCAN+rVV10": 0.94, "rev-vdW-DF2": 0.84, "optB88-vdW": 0.9, "HSE06-D3(BJ)": 0.83, "ωB97M-V": 0.92}, "log10_rate_constant_per_second": {"r²SCAN+rVV10": [6.2, 8.3, 9.8, 10.8], "rev-vdW-DF2": [7.4, 9.3, 10.6, 11.5], "optB88-vdW": [6.7, 8.8, 10.1, 11.1], "HSE06-D3(BJ)": [7.5, 9.4, 10.7, 11.6], "ωB97M-V": [6.4, 8.5, 9.9, 10.9], "spread": [1.3, 1.1, 0.9, 0.8]}}, "log10_share_of_sites_taken_if_it_did_not_react": {"r²SCAN+rVV10": [-1.4, -3.6, -5.1, -6.1], "rev-vdW-DF2": [-2.6, -4.6, -5.9, -6.8], "optB88-vdW": [-1.9, -4.0, -5.4, -6.5], "HSE06-D3(BJ)": [-2.7, -4.6, -6.0, -6.9], "ωB97M-V": [-1.6, -3.8, -5.2, -6.3], "spread": [1.3, 1.0, 0.9, 0.8]}}, "reactions": [{"equation": "C₈H₁₈O₃P* + H₂O → OctPO₃H₂ + OH*", "vibrations": "calculated", "over_its_transition_state_from_the_bound_molecule": {"log10_prefactor_per_second_at_250_C": 14.0, "arrhenius_activation_energy_eV_at_250_C": {"r²SCAN+rVV10": 0.7, "rev-vdW-DF2": 0.64, "optB88-vdW": 0.63, "HSE06-D3(BJ)": 0.7, "ωB97M-V": 0.66}, "log10_rate_constant_per_second": {"r²SCAN+rVV10": [5.7, 7.2, 8.3, 9.1], "rev-vdW-DF2": [6.4, 7.9, 8.9, 9.6], "optB88-vdW": [6.5, 7.9, 8.9, 9.6], "HSE06-D3(BJ)": [5.7, 7.3, 8.4, 9.2], "ωB97M-V": [6.2, 7.7, 8.7, 9.5], "spread": [0.8, 0.7, 0.6, 0.5]}}, "log10_reverse_rate_constant_per_second": {"r²SCAN+rVV10": [11.1, 11.2, 11.3, 11.4], "rev-vdW-DF2": [10.1, 10.4, 10.7, 10.8], "optB88-vdW": [10.2, 10.5, 10.7, 10.9], "HSE06-D3(BJ)": [10.6, 10.8, 11.0, 11.1], "ωB97M-V": [11.3, 11.4, 11.4, 11.5], "spread": [1.2, 1.0, 0.7, 0.7]}, "desorption_of_its_by_product": {"log10_prefactor_per_second_at_250_C": 21.7, "arrhenius_activation_energy_eV_at_250_C": {"r²SCAN+rVV10": 1.4, "rev-vdW-DF2": 1.16, "optB88-vdW": 1.61, "HSE06-D3(BJ)": 1.32, "ωB97M-V": 1.54}, "log10_rate_constant_per_second": {"r²SCAN+rVV10": [4.9, 8.1, 10.3, 11.9], "rev-vdW-DF2": [7.8, 10.5, 12.3, "at once"], "optB88-vdW": [2.5, 6.2, 8.6, 10.4], "HSE06-D3(BJ)": [6.0, 9.0, 11.0, 12.5], "ωB97M-V": [3.3, 6.8, 9.2, 10.9], "spread": [5.3, 4.3, 3.7, null]}}, "log10_chance_that_a_colliding_molecule_reacts_before_it_leaves": {"r²SCAN+rVV10": [-6.7, -4.1, -2.5, -1.8], "rev-vdW-DF2": [-3.3, -1.7, -1.7, -1.9], "optB88-vdW": [-8.0, -5.2, -3.3, -2.1], "HSE06-D3(BJ)": [-6.3, -3.9, -2.5, -2.4], "ωB97M-V": [-8.2, -5.4, -3.5, -2.2], "spread": [4.9, 3.7, 1.8, 0.6]}, "log10_rate_per_site_per_second": {"r²SCAN+rVV10": [-1.9, 0.6, 2.2, 2.9], "rev-vdW-DF2": [1.5, 3.0, 3.0, 2.7], "optB88-vdW": [-3.2, -0.5, 1.4, 2.6], "HSE06-D3(BJ)": [-1.6, 0.8, 2.2, 2.3], "ωB97M-V": [-3.4, -0.6, 1.2, 2.5], "spread": [4.9, 3.6, 1.8, 0.6]}}]}, "notes_on_the_results": {"doubts": ["The layer is crowded, in that its weakest molecule gains 0.4 eV less than a lone one in r²SCAN+rVV10. Any one molecule's loss can relieve that, so a fast loss may only thin the layer."]}, "run_times": ["r²SCAN+rVV10 relaxation, with the learned potential PET-MAD choosing the steps, 5 runs (241 to 272 atoms): 171 to 428 s each on 16 vCPUs (AMD EPYC, Intel Xeon).", "r²SCAN+rVV10 single point, with a search for lower electronic states, 8 runs (241 to 272 atoms): 90 to 168 s each on 16 vCPUs (AMD EPYC, Intel Xeon).", "r²SCAN+rVV10 relaxation of a molecule in the DFT code, with the learned potential PET-MAD choosing the steps (3 atoms): 14 s on 8 vCPUs (AMD EPYC).", "r²SCAN+rVV10 single point of a molecule in the DFT code, with a search for lower electronic states (3 atoms): 15 s on 8 vCPUs (AMD EPYC).", "search for the step's paths with the learned potential PET-MAD and D3(BJ) (272 atoms): 11,271 s on 32 vCPUs (AMD EPYC).", "r²SCAN+rVV10 search for saddles and their ends in the DFT code, with the learned potential PET-MAD choosing the steps (272 atoms): 2,773 s on 16 vCPUs (Intel Xeon).", "r²SCAN+rVV10 relaxation of a molecule in the DFT code, with the learned potential PET-MAD choosing the steps (31 atoms): 102 s on 16 vCPUs (Intel Xeon).", "r²SCAN+rVV10 single point of a molecule in the DFT code, with a search for lower electronic states (31 atoms): 39 s on 16 vCPUs (AMD EPYC).", "anneals by molecular dynamics, and relaxations with a learned potential, and not DFT (241 atoms): 30 s on one shared H100.", "rev-vdW-DF2 single point of a molecule in the DFT code, with a search for lower electronic states (3 atoms): 9 s on 8 vCPUs (AMD EPYC).", "optB88-vdW single point of a molecule in the DFT code, with a search for lower electronic states (3 atoms): 16 s on 8 vCPUs (AMD EPYC).", "HSE06-D3(BJ) single point of a molecule in the DFT code, with a search for lower electronic states (3 atoms): 10 s on 8 vCPUs (AMD EPYC).", "ωB97M-V single point of a molecule in the DFT code, with a search for lower electronic states (3 atoms): 44 s on 8 vCPUs (AMD EPYC).", "rev-vdW-DF2 single point of a molecule in the DFT code, with a search for lower electronic states (31 atoms): 27 s on 16 vCPUs (AMD EPYC).", "optB88-vdW single point of a molecule in the DFT code, with a search for lower electronic states (31 atoms): 32 s on 16 vCPUs (AMD EPYC).", "HSE06-D3(BJ) single point of a molecule in the DFT code, with a search for lower electronic states (31 atoms): 54 s on 16 vCPUs (AMD EPYC).", "ωB97M-V single point of a molecule in the DFT code, with a search for lower electronic states (31 atoms): 102 s on 16 vCPUs (AMD EPYC).", "rev-vdW-DF2 single point, with a search for lower electronic states (269 atoms): 106 s on 16 vCPUs (AMD EPYC).", "optB88-vdW single point, with a search for lower electronic states (269 atoms): 86 s on 16 vCPUs (AMD EPYC).", "HSE06-D3(BJ) single point, with a search for lower electronic states (269 atoms): 336 s on 16 vCPUs (AMD EPYC).", "ωB97M-V single point, with a search for lower electronic states (269 atoms): 1,054 s on 16 vCPUs (AMD EPYC).", "rev-vdW-DF2 single points on 4 structures in the DFT code, with a search for lower electronic states (272 atoms): 318 s on 16 vCPUs (AMD EPYC).", "optB88-vdW single points on 4 structures in the DFT code, with a search for lower electronic states (272 atoms): 480 s on 16 vCPUs (Intel Xeon).", "HSE06-D3(BJ) single points on 4 structures in the DFT code, with a search for lower electronic states (272 atoms): 1,661 s on 16 vCPUs (AMD EPYC).", "ωB97M-V single points on 4 structures in the DFT code, with a search for lower electronic states (272 atoms): 4,130 s on 16 vCPUs (AMD EPYC).", "r²SCAN+rVV10 force constants by finite differences in the DFT code, 19 runs (31 to 272 atoms): 268 to 2,959 s each on 16 vCPUs (AMD EPYC, Intel Xeon).", "r²SCAN+rVV10 force constants by finite differences in the DFT code (3 atoms): 57 s on 8 vCPUs (AMD EPYC)."]}